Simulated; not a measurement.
{"formula": "Mn3CrO8", "space_group": "R-3m", "property": "orbital make-up of the electronic states", "method": {"name": "r²SCAN+U+rVV10 (U = 1.7 eV on Mn and 1 eV on Cr), with Löwdin's projections of the states", "program": "our DFT code", "known_error": "In our tests on eleven compounds of Cr to Ni, VASP's U, which acts on other orbitals than our DFT code's, gave the d states 1 to 9 points more of the valence edge, in one made the lowest empty state another band's, and moved the d states' centre up by up to 0.4 eV and the anion's p down by up to 0.6 in the five where those were compared, while another choice of orbitals often changes a share by 10 to 60% of itself."}, "notes": ["Our DFT code projects the states on free atoms' orbitals, made orthogonal by Löwdin's method, and our own script averages over energy, so counts and shares are approximate.", "A shell's centre is the mean energy of the middle 80% of its filled states, over all its element's atoms, and its marks are the means around their 10% and 90% points. Its count includes its share of the bonds, so a formally empty shell has one too.", "What a shell has below the lowest energy that is counted, as in the 2s bands of N, O and F, is left out, so its count can be short.", "Energies are from the valence-band top, and states are counted down to −12 eV. A shell may have gaps between its marks, so its centre is a mean and needn't be a level. Weight in a distant band can pull a mark far out, and the centre too.", "The U lowers the filled states of the shell that it acts on and raises the empty ones, so these figures depend on its size.", "The shares of the highest filled and the lowest empty state are means over any states that are degenerate with them. Those within 0.3 eV can differ, since a flatter band nearby can outweigh that state.", "The rest of the states lies in shells that aren't named, such as most elements' outer s, or in no orbital, as between the atoms. Most metals' empty p shells aren't projected on, so their neighbours' counts and shares take in part of that weight.", "The remaining notes are on the crystal's structure and ground state.", "In our tests on oxides, the gap in r²SCAN with a U missed measured ones by 0.5 eV on average, and was about as often too wide as too narrow.", "r²SCAN+U+rVV10 can choose the wrong magnetic order, or give one to a crystal that really has none."], "caution": "The crystal's structure or ground state is in some doubt; see the notes after the results.", "structure": {"cell": {"a": 5.744, "c": 13.197}, "sites": [["Mn", "9d", 0.5, 0, 0.5], ["Cr", "3b", 0, 0, 0.5], ["O", "6c", 0, 0, 0.2384], ["O", "18h", 0.1659, 0.8341, 0.0955]], "relaxed_in": "r²SCAN+U+rVV10 (U = 1.7 eV on Mn and 1 eV on Cr)", "starting_structure": "a calculated one from the Alexandria database"}, "values": {"filled_shells": {"Mn 3d": {"electrons_per_atom": 4.8, "centre_eV": -4.18, "lower_mark_eV": -6.3, "upper_mark_eV": -1.7}, "Cr 3d": {"electrons_per_atom": 3.9, "centre_eV": -3.09, "lower_mark_eV": -5.8, "upper_mark_eV": -0.4}, "O 2p": {"electrons_per_atom": 4.8, "centre_eV": -3.2, "lower_mark_eV": -5.6, "upper_mark_eV": -1.0}}, "shares_within_0.3_eV_of_the_valence_band_top_percent": {"O 2p": 56, "Cr 3d": 37, "Mn 3d": 3, "the rest": 4}, "shares_within_0.3_eV_of_the_conduction_band_bottom_percent": {"Cr 3d": 59, "O 2p": 29, "Mn 3d": 8, "the rest": 4}, "shares_of_the_highest_filled_state_percent": {"O 2p": 51, "Cr 3d": 44, "Mn 3d": 2, "the rest": 3}, "shares_of_the_lowest_empty_state_percent": {"Cr 3d": 62, "O 2p": 23, "Mn 3d": 10, "the rest": 4}, "other_spins_edge_below_the_valence_band_top_eV": 0.52, "other_spins_edge_above_the_conduction_band_bottom_eV": 1.51, "top_and_bottom_have_opposite_spins": false}, "ground_state": {"method": "r²SCAN+U+rVV10", "program": "our DFT code", "energy_above_hull_meV_per_atom": 119, "magnetic_order": "ferromagnetic", "kind_of_order_is_decided_in_this_method": false}, "notes_on_the_results": {"notes": ["The remaining notes are on the crystal's structure and ground state.", "Another structure of this formula, one from the Materials Project in space group P6_3mc, lies 44 meV per atom below the crystal.", "The magnetic order is undecided, since the lowest states are too close to rank with confidence.", "The gap depends on the order: in r²SCAN+U+rVV10 and on the same k-points, another state, with opposed spins and no net moment, has a gap that is 0.10 eV wider.", "The electrons with a U may settle in several states, and this is the lowest that a search found in this cell."]}, "run_times": {"this_property": ["Our DFT code, r²SCAN+U+rVV10 single point with density of states (12 atoms, 7×7×7 k-mesh, 12×12×12 k-mesh for the density of states, spin-polarised): 34 s on 16 vCPUs (AMD EPYC)."]}}